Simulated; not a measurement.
{"formula": "YBiO3", "space_group": "C2/c", "property": "spin–orbit splittings at the band edges", "method": {"name": "r²SCAN with spin–orbit coupling", "program": "dft", "known_error": "In our tests on 11 semiconductors with no atom heavier than tellurium, r²SCAN's split-off energies were typically 5% under the measured ones (in Carrier and Wei, arXiv:cond-mat/0403409), while its gaps are usually too narrow, and its spin splittings have had only one test against measurement (Sakano et al., arXiv:1205.3005)."}, "notes": ["The bands, and so the gap, were made self-consistent with spin–orbit coupling, with no atom moved.", "The crystal has an inversion, which with time reversal keeps every level twofold, so no band's spins are split.", "Coordinates of k are in the reciprocal axes of the conventional cell.", "The remaining notes are on the crystal's structure and ground state.", "With spin–orbit coupling a gap in r²SCAN is usually too narrow, so it needn't be nearer the real one than the gap without."], "caution": "The crystal's structure or ground state is in some doubt; see the notes after the results.", "values": {"r²SCAN_gap_without_the_coupling_eV": 3.52, "r²SCAN_gap_with_the_coupling_eV": 3.31, "valence_top_at": "near k = (0.36, 0.52, −0.47)", "conduction_bottom_at": "zone-boundary point k = (1, 0, 0)", "valence_spin_splitting_meV": 0, "valence_spin_splitting_coefficient_α_eV_Å": 0, "conduction_spin_splitting_meV": 0, "conduction_spin_splitting_coefficient_α_eV_Å": 0}, "measured": ["Measured on YBiO3 (defective fluorite-type cubic, Fm-3m): smallest direct gap 3.6 eV (film, spectroscopic ellipsometry and optical transmission)."], "structure": {"cell": {"a": 10.43, "b": 6.217, "c": 10.649, "beta": 108.51}, "sites": [["Y", "4c", 0.25, 0.25, 0], ["Y", "4e", 0, 0.2505, 0.25], ["Bi", "8f", 0.1363, 0.1623, 0.6357], ["O", "8f", 0.0765, 0.1672, 0.0787], ["O", "8f", 0.1492, 0.0371, 0.8253], ["O", "8f", 0.1709, 0.4577, 0.367]], "relaxed_in": "r²SCAN", "starting_structure": "a guess, made by putting other elements into another crystal's structure, and relaxing or resizing it with learned potentials"}, "ground_state": {"method": "r²SCAN", "program": "dft", "energy_above_hull_meV_per_atom": 51, "magnetic_order": "none"}, "notes_on_the_results": {"notes": ["Without the coupling, neither edge is a threefold level that lies clear of the other bands, so no split-off energy is given.", "The remaining notes are on the crystal's structure and ground state.", "Only estimates put some other structures of this formula higher, so one may still be lower. They rest on stored DFT results in the DFT code's r²SCAN+D4, shifted by a fit to the scale of the DFT code's r²SCAN. Only the shift depends on structures that a learned potential relaxed.", "Without spin–orbit coupling, a wide gap in r²SCAN of an oxide of Bi is typically within about 10% of the measured edge of absorption."]}, "run_times": {"this_property": ["r²SCAN+SOC single point with band energies (20 atoms, 30 k-points, with a search for the band edges over many further k-points): 27 s on 16 vCPUs (AMD EPYC)."]}}